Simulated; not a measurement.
{"formula": "Ti4Mo2C3S3", "space_group": "C2/c", "property": "Bader charges", "method": {"name": "r²SCAN, with Bader's analysis of the density", "program": "our DFT code", "known_error": "In our tests on over 100 crystals, our DFT code's and VASP's mean charges of an element differed by 0.01 e in the median, and by about 0.3 e at most, in perchlorates, where our DFT code's match a calculation with all the electrons."}, "notes": ["A Bader charge is not an oxidation state: in a salt it's usually smaller, and in an alloy it also counts how the atoms share the space.", "Our own script averages the atoms' charges, and gives any maximum of the density on a bond between two like atoms of a non-metal or metalloid to those atoms.", "Electrons between the atoms, as in an electride, count as an atom's unless the density has a maximum there."], "structure": {"cell": {"a": 9.723, "b": 5.619, "c": 11.527, "beta": 106.21}, "sites": [["Ti", "8f", 0.1154, 0.0888, 0.0979], ["Ti", "8f", 0.2199, 0.0802, 0.4023], ["Mo", "8f", 0.0516, 0.4188, 0.911], ["C", "4c", 0.25, 0.25, 0], ["C", "8f", 0.0873, 0.2393, 0.5001], ["S", "4e", 0, 0.9128, 0.25], ["S", "8f", 0.165, 0.4181, 0.2501]], "relaxed_in": "r²SCAN", "starting_structure": "a calculated one from the Open Quantum Materials Database"}, "values": {"mean_charges_e": {"Ti": 1.65, "Mo": 1.21, "C": -1.8, "S": -1.2}, "mean_basin_volumes_Å3": {"Ti": 8.6, "Mo": 12.5, "C": 11.9, "S": 18.7}}, "ground_state": {"method": "r²SCAN", "program": "our DFT code", "energy_above_hull_meV_per_atom": 31, "magnetic_order": "none"}, "run_times": {"this_property": ["Our DFT code, r²SCAN single point with Bader charges (24 atoms, 288 k-points): 49 s on 16 vCPUs (Intel Xeon)."]}}